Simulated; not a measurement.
{"formula": "La4Ga2O9", "space_group": "P2_1/c", "property": "pair of antisites", "of": {"defect": "Ga and La on each other's sites", "charge": 0}, "method": {"name": "r²SCAN supercell, relaxed in a fixed cell", "program": "dft", "known_error": "It wasn't checked against measurement; in seven tests a larger cell changed it by up to 0.34 eV, and may change it by more where the two atoms aren't neighbours or leave their sites."}, "notes": ["Two nearby atoms of unlike elements, from among Ga and La, were exchanged in a supercell of 120 atoms that repeats every 11.7 Å, and all atoms were relaxed in the fixed cell.", "Only the neutral defect was calculated, though in a crystal with a gap a charged one may cost less.", "An element's sites are numbered in the order in which the structure lists them.", "The remaining notes are on the crystal's structure and ground state.", "The gap in r²SCAN is typically 20 to 30% too narrow, by our tests."], "values": {"energy_to_exchange_two_nearby_atoms_eV": 3.15}, "structure": {"cell": {"a": 7.985, "b": 11.212, "c": 11.615, "beta": 109.49}, "sites": [["La", "4e", 0.0222, 0.0982, 0.2867], ["La", "4e", 0.1665, 0.6233, 0.5734], ["La", "4e", 0.336, 0.1242, 0.915], ["La", "4e", 0.4745, 0.5847, 0.1915], ["Ga", "4e", 0.1537, 0.1894, 0.6185], ["Ga", "4e", 0.2787, 0.6922, 0.8704], ["O", "4e", 0.0707, 0.0094, 0.8992], ["O", "4e", 0.0659, 0.7479, 0.883], ["O", "4e", 0.1369, 0.2281, 0.4626], ["O", "4e", 0.2039, 0.037, 0.6776], ["O", "4e", 0.2675, 0.7194, 0.2333], ["O", "4e", 0.2769, 0.5365, 0.8237], ["O", "4e", 0.285, 0.2182, 0.2487], ["O", "4e", 0.4246, 0.0017, 0.105], ["O", "4e", 0.4234, 0.7329, 0.0222]], "relaxed_in": "r²SCAN", "starting_structure": "a measured one from the Crystallography Open Database"}, "ground_state": {"method": "r²SCAN", "program": "dft", "energy_above_hull_meV_per_atom": 0, "magnetic_order": "none"}, "notes_on_the_results": {"notes": ["The cheapest pair is Ga1–La1 (3.78 Å), whose exchange takes 3.15 eV.", "The mean distance to the atoms that were nearest to each site goes from 1.84 to 2.29 Å with La on Ga1's site (4 O, which end at 2.22 to 2.37 Å) and from 2.48 to 2.35 Å with Ga on La1's site (6 O, which end at 1.83 to 3.41 Å). The distances that shorten by 0.4 Å or more, to under 3.6 Å, are 2 Ga–O from 2.40 to 1.85 Å, 1 La–O from 4.24 to 2.71 Å, 2 Ga–O from 2.47 to 1.96 Å, 2 Ga–Ga from 3.81 to 3.35 Å, 1 Ga–O from 4.27 to 3.51 Å, 2 O–O from 3.76 to 3.00 Å and 5 more, which may include new bonds. Besides, 1 La and 2 O move by 0.7 to 1.1 Å.", "The crystal's gap in r²SCAN is 4.34 eV, and the swap leaves 2.0 electrons in it, about 0.4 eV above the valence band. Further filled levels lie up to about 0.1 eV above the valence band.", "A learned potential (PET-OMat) gave DFT its first guesses. It also pushed the atoms around this pair to look for other minima, and the lowest that it reached in that way led DFT to the same energy as another starting structure. Also relaxed: Ga1–La4 (3.91 Å), 0.09 eV higher; Ga2–La2 (3.35 Å) from its first guess, 0.19 eV higher; Ga2–La2 (3.35 Å) from a pushed guess, 0.29 eV higher; Ga2–La4 (3.87 Å), 0.32 eV higher; Ga1–La2 (3.48 Å) from its first guess, 0.43 eV higher; Ga2–La3 (3.85 Å) from its first guess, 0.44 eV higher; Ga1–La3 (3.79 Å) from a pushed guess, 0.44 eV higher; Ga2–La4 (3.73 Å), 0.50 eV higher; Ga1–La2 (3.48 Å) from a pushed guess, 0.59 eV higher; Ga2–La3 (3.85 Å) from a pushed guess, 0.68 eV higher; Ga1–La3 (3.79 Å) from its first guess, 0.70 eV higher; Ga1–La4 (3.97 Å), 0.77 eV higher; and 4 more. Further pairs were relaxed only with that potential, which puts Ga2–La1 (3.80 Å), Ga1–La1 (3.46 Å) and Ga2–La1 (3.42 Å) higher, though it can misrank them."]}, "run_times": {"this_property": ["The learned potential PET-OMat, relaxations of a supercell with an antisite pair (120 atoms, 16 defect positions): 3.6 min on 16 vCPUs (AMD EPYC).", "r²SCAN relaxation in a fixed cell, 19 runs (120 atoms, 5 k-points): from 88 s (5 steps) to 2.9 min (8 steps) on 16 vCPUs (AMD EPYC), summing to 36 min.", "r²SCAN single point, 40 runs: from 16 s (60 atoms, 10 k-points) to 3.1 min (120 atoms, 5 k-points, spin-polarised) on 16 vCPUs (AMD EPYC), summing to 72 min.", "Together these used 30 vCPU-hours.", "Its runs, timed or not, include those on the perfect crystal."]}}